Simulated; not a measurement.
{"formula": "LiMnSc4S8", "space_group": "Cm", "property": "vacancy", "of": {"defect": "Mn vacancy", "charge": 0}, "method": {"name": "r²SCAN supercell, relaxed in a fixed cell", "program": "dft", "known_error": "In 25 pure metals the vacancy's energy was 0.3 eV from the measured one on average and up to 1.1 eV off, and five vacancies other than O's in compounds with a gap were 0.2 to 1.1 eV too low; no alloy or metallic compound was checked, and of magnetic compounds only two oxides, whose O vacancies were 0.3 and 0.9 eV too high."}, "notes": ["Only the neutral defect was calculated, though in a crystal with a gap a charged one may cost less.", "The remaining notes are on the crystal's structure and ground state.", "r²SCAN can choose the wrong magnetic order, or give one to a crystal that really has none."], "caution": "The crystal's structure or ground state is in some doubt; see the notes after the results.", "values": {"formation_energy_with_its_atom_put_in_its_element_eV": null, "element_as": null, "change_of_net_moment_muB": null}, "structure": {"cell": {"a": 13.045, "b": 7.47, "c": 7.347, "beta": 123.89}, "sites": [["Li", "2a", 0, 0, 0], ["Mn", "2a", 0.3627, 0, 0.6267], ["Sc", "2a", 0.3737, 0, 0.1187], ["Sc", "2a", 0.7604, 0, 0.2714], ["Sc", "4b", 0.1331, 0.2401, 0.6404], ["S", "2a", 0.1264, 0, 0.3953], ["S", "2a", 0.1409, 0, 0.8895], ["S", "2a", 0.6162, 0, 0.3829], ["S", "2a", 0.6339, 0, 0.8767], ["S", "4b", 0.3698, 0.2266, 0.859], ["S", "4b", 0.3885, 0.2238, 0.4123]], "relaxed_in": "r²SCAN", "starting_structure": "a calculated one from the Alexandria database"}, "ground_state": {"method": "r²SCAN", "program": "dft", "energy_above_hull_meV_per_atom": 81, "magnetic_order": "ferromagnetic"}, "notes_on_the_results": {"notes": ["Its energy isn't settled. Of the 57 atoms over 5.7 Å away, it moves 2 by more than the 0.5 Å that is allowed. The largest such move is S's 0.61 Å, so the supercell may be too small for it, or the crystal unstable. In a supercell of 84 atoms that repeats every 13.0 Å, the calculation gave 3.87 eV for the vacancy, against antiferromagnetic δ-Mn (space group Im-3m, lower in r²SCAN than its usual form). The cell's net moment changed by −7.00 μB. A lone vacancy's energy in this crystal may be very different, so nothing here counts as a value. A learned potential (PET-OMat) gave DFT its first guess. Eight further starting structures for DFT had a new bond between two of the vacancy's anions, or one anion moved into the empty site. Those gave no clearly lower form.", "The remaining notes are on the crystal's structure and ground state.", "The crystal's relaxation began in space group R3m with 14 atoms in the primitive cell, and didn't keep that symmetry.", "Without a U, the gap in r²SCAN of a compound with moments on an open d shell can be several times too narrow."]}, "run_times": {"this_property": ["The learned potential PET-OMat, relaxations of a supercell with a vacancy (83 atoms, 1 defect position): 1.7 min on 16 vCPUs (Intel Xeon).", "r²SCAN relaxation in a fixed cell, 12 runs (6 k-points, spin-polarised): from 51 s (84 atoms, 7 steps) to 5.3 min (83 atoms, 17 steps) on 16 vCPUs, summing to 39 min.", "r²SCAN single point, 13 runs (spin-polarised): from 14 s (28 atoms, 18 k-points) to 4.0 min (83 atoms, 3×3×3 k-mesh) on 16 vCPUs, summing to 18 min.", "Together these used 16 vCPU-hours.", "Its runs, timed or not, include those on the perfect crystal, but not any shared ones behind its element's energy."]}}